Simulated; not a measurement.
{"formula": "Pb2NbO2(SeO3)2Cl", "space_group": "P2_1", "property": "point defect", "of": {"defect": "F on O's site", "site": ["O", "2a", 0.3289, 0.505, 0.7648]}, "method": {"name": "r²SCAN supercell at one k-point, searched from several starting structures in PBEsol, corrected for its size, and set against HSE06's band edges", "program": "VASP 6.6.1, with our DFT code for the band edges and the permittivity, and pydefect 0.10.1 for the correction"}, "notes": ["Only the nearest neighbours are listed, so longer bonds may be left out. In such a compound of Nb and Pb, HSE06's gap may be too wide as well as too narrow, and the levels' depths err with it. The edges' error also passes into the formation energies of charged states, and of those with a shallow or localised carrier.", "The remaining notes are on the crystal's structure and ground state.", "The gap in r²SCAN is typically 20 to 30% too narrow, by our tests."], "caution": "Some of these results are doubtful; see the notes after them.", "structure": {"cell": {"a": 8.656, "b": 5.429, "c": 10.803, "beta": 112.31}, "sites": [["Pb", "2a", 0.1837, 0, 0.202], ["Pb", "2a", 0.3122, 0.4523, 0.5213], ["Nb", "2a", 0.342, 0.4465, 0.9302], ["Se", "2a", 0.1142, 0.9479, 0.7932], ["Se", "2a", 0.483, 0.4443, 0.2715], ["Cl", "2a", 0.1421, 0.9306, 0.4523], ["O", "2a", 0.0918, 0.3998, 0.2654], ["O", "2a", 0.1262, 0.2184, 0.8807], ["O", "2a", 0.1759, 0.7344, 0.923], ["O", "2a", 0.3185, 0.3815, 0.1267], ["O", "2a", 0.3289, 0.505, 0.7648], ["O", "2a", 0.421, 0.6967, 0.3339], ["O", "2a", 0.4383, 0.2198, 0.3672], ["O", "2a", 0.4695, 0.1415, 0.9637]], "relaxed_in": "r²SCAN", "starting_structure": "a measured one from the Crystallography Open Database"}, "values": {"host_band_gap_eV": 3.59, "stable_charges": [1], "further_charges_may_be_stable": true, "transition_levels": [], "formation_energy_with_fermi_level_at_valence_band_top_eV": {"+1": -1.79}, "formation_energy_with_fermi_level_in_mid_gap_eV": 0.01, "growth_for_these_energies": {"favours_the_defect": "most", "chemical_potentials_from_elements_at_0_K_eV": {"F": -2.88, "O": -1.22}, "in_equilibrium_with": ["elemental Se", "solid Pb₂Nb₂O₃(SeO₃)₄ from the Materials Project", "solid PbClF from the Materials Project", "solid Pb₇Cl₂F₁₂ from the Materials Project", "solid PbNb₂O₆ from the Materials Project"]}}, "ground_state": {"method": "r²SCAN", "program": "our DFT code", "energy_above_hull_meV_per_atom": 0, "magnetic_order": "none"}, "notes_on_the_results": {"notes": ["Charges from +1 to −1 were calculated, in a supercell of 56 atoms whose images lie 10.2 Å apart. There, at one mean-value k-point, away from Γ, VASP relaxed twelve defect structures with PBEsol, and then, with r²SCAN, the best at each charge that the defect held. A relaxation stops, often at its first step in the second functional, once it is predicted to gain under 4 meV more in the first or 8 meV in the second, and that gain is counted. One that runs out of steps may have up to 50 meV left. The size correction (after Kumagai and Oba) uses a static permittivity of 13 to 29 by axis. Of three sites it is on the one that is lowest at a charge of +1, by 0.33 and 0.53 eV in PBEsol. Its other charges were started only there, and on another site its levels may differ. Of the eight sites that O has, only three were calculated.", "Aligned by the mean electrostatic potential, HSE06's valence-band top lies 0.47 eV below r²SCAN's, and its conduction-band bottom 0.40 eV above r²SCAN's, whose gap is 2.73 eV with the supercell's settings. These values leave out spin–orbit coupling, which hardly changes the ground state's gap. Unless it is said below, a deep level stays put while those edges move, so its depth changes by that edge's shift.", "At a charge of +1, it has 1 Nb at 2.00 Å, where O had 1 Nb at 1.78 Å. At a charge of −1, it has 1 Nb at 2.10 Å, where O had 1 Nb at 1.78 Å.", "The following capture's numbers are only for information, and aren't settled, since the energy of one of its two charges isn't. At a charge of 0 the defect can capture a hole from the valence-band top, which frees 2.98 eV. The atoms then move, by 2.8 amu^½ Å in mass-weighted distance, and give 0.86 eV to phonons, so the emission peaks at 2.12 eV. Of that relaxation, 0.37 eV is the correction for the cell's size, mostly for the ions' polarisation beyond it. The motion and its forces are only those within the cell. By the forces that set off that motion, the phonons' mean energy is 80 meV, and so the Huang–Rhys factor is 11. That makes the band 0.62 eV wide at half its height in the cold, and 0.64 eV at 300 K. The two states' parabolas cross 1.3 eV up, which is the classical barrier to capture without light. Any error in HSE06's gap passes into these energies. This capture is at the level (+1/0), 2.98 eV above the valence-band top and 0.61 eV below the conduction-band bottom. That isn't among the levels above, since the state at a charge of 0 misses being stable by 0.05 eV where it comes nearest. In that state the electron traps itself. 65% of its orbital is on one Nb, with 11% on another Nb nearby. The first Nb's 5 bonds to O, of 1.88 to 2.12 Å, lengthen by between 0.02 and 0.11 Å, and its bond to F, of 2.00 Å, lengthens by 0.02 Å.", "At a charge of −1 the extra electrons spread widely from each of the search's usual starting structures that settled in PBEsol, whose conduction band lies too low. So three distorted starting structures were relaxed again at a k-point where that band lies 0.33 eV higher. The lowest structure that kept those electrons localised was relaxed in r²SCAN at the usual k-point, and kept them there too.", "At a charge of −1, but for the move of the conduction-band bottom to HSE06's, electrons are bound hardly more deeply than in the perfect crystal, if at all, and may lie on the host. So that charge isn't counted. Whether a charge more negative than +1 is stable isn't known, since that turns on an energy that this method can't give.", "These numbers aren't settled, and are only for information. With the Fermi level at the valence-band top, the formation energy came out at 1.19 eV at a charge of 0 and 4.06 eV at −1. Counted from the valence-band top, the runs put the level (+1/−1) at 2.92 eV.", "Cl₂, F₂ and O₂ are taken as no richer than at 1000 K and 1 bar, and all else is at 0 K. With the Fermi level less than 1.79 eV above the valence-band top its energy is below zero, so it would form until it had pushed the Fermi level back. The supercell's shape and volume were held, and the strain around this F reaches its images, so the formation energies may be too high or too low."], "on_the_method": {"known_error": "Twenty donors' levels were 0.15 eV from measured ones on average, but the seven deeper than 0.1 eV were 0.4 off and the worst 1.4; formation energies were 0.5 eV off for Schottky and Frenkel pairs, nearly all in halides, and a like calculation of neutral oxygen vacancies was 0.8 eV off."}}, "run_times": {"this_property": ["Our DFT code, r²SCAN single point (28 atoms, 24 k-points): 23 s on 4 vCPUs (AMD EPYC).", "Our DFT code, r²SCAN single point (28 atoms, 96 k-points): 22 s on 16 vCPUs (AMD EPYC).", "Our DFT code, HSE06 single point with band energies (28 atoms, 30 k-points, bands at 2 k-points): 3.6 min on 32 vCPUs (Intel Xeon).", "Our DFT code, r²SCAN single point with band energies (28 atoms, 50 k-points, bands at 4 k-points): 15 s on 16 vCPUs (AMD EPYC).", "Our DFT code, r²SCAN DFPT Γ-point phonons, permittivity and Born charges with their ground state (28 atoms, 36 k-points, further k-points of its own for the field's response): 2.9 min on 16 vCPUs (AMD EPYC).", "pydefect, finite-size charge corrections, 15 runs: 2 to 3 s each on 4 vCPUs (AMD EPYC), summing to 35 s.", "Its runs, timed or not, include those on the perfect crystal, and any on an element, but not those behind its hull of competing phases."]}}